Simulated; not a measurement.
{"material": "amorphous Sr₀.₆Si₀.₄O₁.₀₂N₀.₂₅ on GaN", "family": "amorphous insulators on GaN and silicon carbide", "design": {"channel": "GaN", "host": "Sr", "guest": "Si", "share": 0.4, "nitrogen": 0.2}, "what": "one cell of amorphous Sr₀.₆Si₀.₄O₁.₀₂N₀.₂₅", "formula": "Sr29N12O49Si19", "method": "Quenched from the melt with the learned potential PET-MAD, which also gave the vibrations, and relaxed with its cell in r²SCAN (our DFT code). The gap with vibrations is from one snapshot, so its difference from the gap at rest is noisy. A gap is at Γ. It passes over one filled level for every 20 anions, and up to as many empty ones that are spread over fewer than ten atoms. The optical permittivity is from r²SCAN in VASP.", "check_against_measurements": {"summary": "Barriers for holes were compared with 18 photoemission values from three groups, mostly of simple oxides on GaN. A change of insulator within one group's values was 0.63 eV off, against 1.03 eV for predicting no change, but among the metal oxides alone it was hardly better than predicting no change. Barriers for electrons failed the same check (1.6 eV off, no better than no change), and oxynitrides, the interface's own dipole and the other properties are unchecked.", "properties": {"barrier for holes": {"bar": "missed, with an error in a change of 0.63 eV, where 0.5 was allowed and predicting no change gives 1.03", "least_change_taken_as_resolved": "0.65 eV"}}, "failed": {"barrier for electrons": "an error in a change of 1.63 eV, against a bar of 0.50 and 1.60 for predicting no change"}}, "known_limit": "Against 12 measured cases on GaN and SiC, ten of this method's conduction edges were within about 0.8 eV, as often high as low. MgO's was about 3 eV too low, and that of an oxide of Al and Ti 1.5 eV too high. So a change in the barrier for electrons between insulators was no better than predicting none.", "caveats": ["By our own rule, a cell is partly crystallised if its cations' strongest Bragg peak is over half a perfect crystal's. Glassy ones have 0.15 to 0.4 of it, and some lie between.", "The hybrid's gaps of these glasses can miss those of real films by about 2 eV either way. Silica's is 9.9 eV against a measured 8.9 (Afanas'ev and Stesmans, 2000), and MgO's barriers on GaN are 2.3 eV for holes and 0.1 for electrons, against a measured 1.2 and 2.8 (Supardan and colleagues, 2019)."], "quench_ps": 13.8, "partly_crystallised": false, "density_g_cm3": 3.901, "optical_permittivity_zz": 3.085, "gap_ev": {"r2scan": 3.07, "hse06": 3.957, "dielectric_dependent_pbe0": 5.27, "dielectric_dependent_pbe0_with_vibrations": 5.133}, "cations": {"Si": {"anions_around": 3.947, "median_bond_angstrom": 1.655}, "Sr": {"anions_around": 6.241, "median_bond_angstrom": 2.587}}, "largest_force_left_ev_angstrom": 0.027, "structure_from_learned_potential": {"lattice_angstrom": [[12.003, 0.0, 0.0], [0.0, 12.003, 0.0], [0.0, 0.0, 12.003]], "sites_fractional": [["O", 0.3427, 0.9062, 0.1444], ["O", 0.741, 0.3172, 0.1736], ["O", 0.4698, 0.213, 0.4963], ["Sr", 0.7417, 0.8022, 0.9096], ["N", 0.945, 0.4483, 0.1743], ["O", 0.1891, 0.116, 0.4716], ["Sr", 0.8601, 0.6005, 0.3024], ["Sr", 0.7568, 0.3114, 0.494], ["Sr", 0.3658, 0.8046, 0.3265], ["O", 0.1388, 0.1135, 0.8588], ["Si", 0.2381, 0.6331, 0.0987], ["O", 0.526, 0.3868, 0.148], ["N", 0.757, 0.7908, 0.3078], ["Sr", 0.5186, 0.5427, 0.7584], ["Sr", 0.7262, 0.8921, 0.4788], ["O", 0.3962, 0.4213, 0.409], ["Si", 0.6931, 0.3127, 0.7444], ["Sr", 0.0382, 0.9251, 0.8716], ["N", 0.428, 0.5932, 0.5544], ["O", 0.6247, 0.3922, 0.6588], ["Si", 0.9278, 0.9031, 0.6405], ["Si", 0.846, 0.3789, 0.105], ["Si", 0.6209, 0.8066, 0.2597], ["Sr", 0.2635, 0.3931, 0.9694], ["O", 0.9022, 0.078, 0.9079], ["N", 0.3233, 0.0938, 0.7217], ["Si", 0.1313, 0.0399, 0.3745], ["O", 0.6067, 0.7255, 0.5732], ["O", 0.6159, 0.945, 0.8624], ["N", 0.8801, 0.0273, 0.5926], ["Si", 0.4667, 0.2997, 0.3902], ["O", 0.8262, 0.5035, 0.4832], ["O", 0.9792, 0.4944, 0.8274], ["O", 0.0171, 0.5996, 0.6331], ["Sr", 0.6147, 0.1154, 0.2972], ["O", 0.8626, 0.8718, 0.7574], ["Si", 0.7957, 0.8301, 0.1732], ["N", 0.7312, 0.6134, 0.8418], ["O", 0.9961, 0.0274, 0.3951], ["Si", 0.9037, 0.1001, 0.4727], ["N", 0.66, 0.8216, 0.1184], ["O", 0.1501, 0.9678, 0.0542], ["O", 0.6768, 0.5142, 0.2469], ["Sr", 0.0628, 0.1466, 0.0608], ["Sr", 0.9436, 0.2951, 0.8354], ["Si", 0.3313, 0.5073, 0.5029], ["Si", 0.6319, 0.3878, 0.2305], ["O", 0.4409, 0.7287, 0.7316], ["O", 0.1511, 0.1055, 0.2576], ["O", 0.7481, 0.378, 0.8509], ["Sr", 0.5405, 0.2696, 0.9858], ["N", 0.1838, 0.7531, 0.0511], ["Si", 0.4694, 0.7239, 0.5955], ["Sr", 0.2127, 0.2862, 0.3588], ["O", 0.5783, 0.4758, 0.9401], ["O", 0.3226, 0.8883, 0.9268], ["Sr", 0.9568, 0.6065, 0.9956], ["Sr", 0.5183, 0.9434, 0.0367], ["O", 0.135, 0.5325, 0.0862], ["O", 0.9585, 0.2253, 0.4944], ["Sr", 0.7824, 0.1047, 0.0625], ["Sr", 0.33, 0.1149, 0.1489], ["Sr", 0.7603, 0.0596, 0.7673], ["Si", 0.252, 0.8776, 0.0452], ["O", 0.395, 0.2259, 0.3002], ["O", 0.068, 0.678, 0.332], ["O", 0.1476, 0.3223, 0.1384], ["O", 0.8988, 0.2765, 0.035], ["O", 0.2349, 0.5946, 0.4454], ["Sr", 0.0149, 0.4298, 0.5251], ["O", 0.8011, 0.2554, 0.6882], ["Si", 0.0817, 0.435, 0.1728], ["Sr", 0.4485, 0.9259, 0.7687], ["O", 0.6104, 0.2174, 0.7941], ["O", 0.5352, 0.7042, 0.2843], ["Sr", 0.599, 0.5614, 0.4296], ["O", 0.0621, 0.7, 0.8317], ["O", 0.8612, 0.9491, 0.1582], ["O", 0.7881, 0.4789, 0.0275], ["Sr", 0.5211, 0.5846, 0.1146], ["Sr", 0.0993, 0.7616, 0.5221], ["O", 0.1293, 0.3255, 0.7346], ["N", 0.5996, 0.329, 0.3552], ["Si", 0.2736, 0.13, 0.8476], ["N", 0.3357, 0.1929, 0.9541], ["Sr", 0.1007, 0.1266, 0.6521], ["O", 0.7833, 0.1094, 0.4092], ["O", 0.1865, 0.9154, 0.3784], ["O", 0.8854, 0.7408, 0.1203], ["O", 0.0632, 0.9119, 0.6634], ["O", 0.5802, 0.1139, 0.1044], ["Sr", 0.8098, 0.6378, 0.6459], ["Si", 0.178, 0.5992, 0.321], ["Sr", 0.0491, 0.8521, 0.2067], ["Si", 0.0534, 0.5845, 0.7621], ["O", 0.3333, 0.5845, 0.0118], ["Si", 0.7105, 0.4979, 0.9129], ["O", 0.185, 0.5387, 0.7589], ["Sr", 0.4445, 0.2645, 0.6833], ["O", 0.5618, 0.9175, 0.3195], ["O", 0.8998, 0.8029, 0.5513], ["O", 0.1271, 0.4687, 0.3023], ["Sr", 0.2706, 0.7021, 0.8524], ["Si", 0.2272, 0.4151, 0.7065], ["O", 0.3429, 0.4062, 0.7807], ["N", 0.2495, 0.4126, 0.5686], ["Sr", 0.3613, 0.0357, 0.5186], ["N", 0.2784, 0.6327, 0.2318], ["O", 0.4111, 0.8372, 0.5435]]}, "structure_after_r2scan": {"lattice_angstrom": [[11.803, -0.53, 0.064], [-0.53, 11.681, 0.033], [0.064, 0.033, 12.458]], "sites_fractional": [["O", 0.327, 0.9033, 0.1442], ["O", 0.7194, 0.3111, 0.1713], ["O", 0.4801, 0.22, 0.5181], ["Sr", 0.7628, 0.8119, 0.9071], ["N", 0.9377, 0.437, 0.1672], ["O", 0.1822, 0.1179, 0.4699], ["Sr", 0.859, 0.5953, 0.2935], ["Sr", 0.7349, 0.3136, 0.5051], ["Sr", 0.3775, 0.8132, 0.3248], ["O", 0.1294, 0.1231, 0.8623], ["Si", 0.2388, 0.6322, 0.106], ["O", 0.5094, 0.3734, 0.1487], ["N", 0.7662, 0.7885, 0.2996], ["Sr", 0.5372, 0.5657, 0.7558], ["Sr", 0.7393, 0.8996, 0.4617], ["O", 0.3882, 0.4041, 0.4179], ["Si", 0.6939, 0.3088, 0.7482], ["Sr", 0.0469, 0.9252, 0.8527], ["N", 0.4303, 0.5938, 0.5499], ["O", 0.6312, 0.3982, 0.6735], ["Si", 0.9334, 0.9159, 0.6278], ["Si", 0.8315, 0.3677, 0.0995], ["Si", 0.6345, 0.8084, 0.248], ["Sr", 0.2687, 0.3872, 0.9702], ["O", 0.8914, 0.0472, 0.9063], ["N", 0.3127, 0.0995, 0.7256], ["Si", 0.1214, 0.0327, 0.3798], ["O", 0.6087, 0.7452, 0.5642], ["O", 0.6257, 0.949, 0.8865], ["N", 0.888, 0.0436, 0.5908], ["Si", 0.464, 0.2869, 0.4048], ["O", 0.8073, 0.5127, 0.4745], ["O", 0.9899, 0.4948, 0.8405], ["O", 0.9922, 0.6009, 0.6431], ["Sr", 0.6246, 0.1239, 0.2837], ["O", 0.8609, 0.8692, 0.7361], ["Si", 0.819, 0.8325, 0.1729], ["N", 0.7435, 0.6161, 0.8426], ["O", 0.9835, 0.0382, 0.3941], ["Si", 0.9055, 0.1179, 0.4729], ["N", 0.6842, 0.8298, 0.1135], ["O", 0.1519, 0.9622, 0.0372], ["O", 0.6694, 0.5165, 0.2376], ["Sr", 0.0337, 0.113, 0.0776], ["Sr", 0.9496, 0.2914, 0.8495], ["Si", 0.3312, 0.4916, 0.5105], ["Si", 0.617, 0.3846, 0.229], ["O", 0.4445, 0.7494, 0.7189], ["O", 0.1523, 0.0809, 0.2588], ["O", 0.7413, 0.368, 0.8599], ["Sr", 0.5532, 0.2625, 0.9822], ["N", 0.1782, 0.7394, 0.0445], ["Si", 0.4681, 0.7341, 0.5872], ["Sr", 0.2053, 0.277, 0.3458], ["O", 0.5756, 0.4741, 0.9343], ["O", 0.3345, 0.8828, 0.9307], ["Sr", 0.9755, 0.6105, 1.0], ["Sr", 0.5116, 0.9113, 0.0486], ["O", 0.1425, 0.5157, 0.0867], ["O", 0.9667, 0.2488, 0.4865], ["Sr", 0.7563, 0.0628, 0.0409], ["Sr", 0.3393, 0.1195, 0.1438], ["Sr", 0.7645, 0.0555, 0.7578], ["Si", 0.2486, 0.8721, 0.0365], ["O", 0.3911, 0.1943, 0.3281], ["O", 0.0578, 0.647, 0.3668], ["O", 0.1322, 0.3012, 0.1394], ["O", 0.8698, 0.2586, 0.0328], ["O", 0.2286, 0.5568, 0.4458], ["Sr", 0.0029, 0.4586, 0.5046], ["O", 0.8062, 0.2633, 0.6937], ["Si", 0.0745, 0.4177, 0.1685], ["Sr", 0.4578, 0.9577, 0.7843], ["O", 0.6034, 0.2004, 0.7827], ["O", 0.533, 0.7051, 0.2635], ["Sr", 0.5983, 0.5733, 0.4165], ["O", 0.0708, 0.7119, 0.8247], ["O", 0.8899, 0.9587, 0.1558], ["O", 0.7838, 0.4745, 0.0259], ["Sr", 0.5391, 0.5808, 0.1017], ["Sr", 0.1056, 0.7645, 0.5357], ["O", 0.1513, 0.3377, 0.7821], ["N", 0.5932, 0.3302, 0.3542], ["Si", 0.2666, 0.138, 0.8479], ["N", 0.346, 0.1997, 0.9444], ["Sr", 0.1096, 0.1587, 0.6484], ["O", 0.7795, 0.12, 0.4182], ["O", 0.1695, 0.9065, 0.3923], ["O", 0.9052, 0.7398, 0.13], ["O", 0.0699, 0.9309, 0.6539], ["O", 0.5539, 0.0997, 0.1046], ["Sr", 0.8014, 0.6539, 0.6402], ["Si", 0.1696, 0.5849, 0.3303], ["Sr", 0.0826, 0.8411, 0.2118], ["Si", 0.0476, 0.5917, 0.7607], ["O", 0.3463, 0.5951, 0.0334], ["Si", 0.7136, 0.4956, 0.9114], ["O", 0.1793, 0.5618, 0.7273], ["Sr", 0.4352, 0.2857, 0.6944], ["O", 0.5792, 0.9189, 0.3045], ["O", 0.9081, 0.8143, 0.5386], ["O", 0.1198, 0.4522, 0.293], ["Sr", 0.285, 0.6887, 0.8555], ["Si", 0.2338, 0.4356, 0.7208], ["O", 0.3493, 0.4614, 0.794], ["N", 0.2603, 0.3949, 0.5943], ["Sr", 0.3492, 0.0405, 0.5273], ["N", 0.2541, 0.6517, 0.2393], ["O", 0.4058, 0.8373, 0.5264]]}, "run_times": ["r²SCAN and HSE06 on the channel's crystal in our DFT code (4 atoms): 11 s on 16 vCPUs (Intel Xeon).", "melt, quench and vibrations of the glass with PET-MAD, 6 runs (109 atoms): 2,587 to 2,991 s each on 4 vCPUs (AMD EPYC).", "r²SCAN relaxation of the glass in our DFT code, 6 runs (109 atoms): 108 to 742 s each on 16 vCPUs (AMD EPYC, Intel Xeon).", "levels of the glass in our DFT code, once with HSE06 and twice with dielectric-dependent PBE0, 6 runs (109 atoms): 178 to 311 s each on 16 vCPUs (AMD EPYC).", "melt and quench of the insulator on the channel with PET-MAD, 10 runs (290 atoms): 871 to 2,170 s each on 16 vCPUs (AMD EPYC, Intel Xeon).", "r²SCAN relaxation of the stack in our DFT code, 10 runs (380 atoms): 400 to 1,351 s each on 16 vCPUs (AMD EPYC, Intel Xeon)."]}